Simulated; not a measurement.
{"formula": "C34H26", "space_group": "P-1", "property": "refractive index and optical absorption", "method": {"name": "r²SCAN+rVV10 by independent particles, moved to HSE06's gap, without excitons, local fields, phonons or spin–orbit coupling", "program": "dft", "known_error": "In our tests on three crystals of molecules or rare-gas atoms the refractive index was 6 to 9% too high, partly because their relaxed cells are denser than the measured ones."}, "notes": ["Local fields, which are strong in a molecule or a molecular ion, would lower the index most along its bonds, and can halve the birefringence.", "The onsets rest on HSE06's gap, which is too narrow in such crystals, and leave out excitons, which lower a real edge and so take back much of that error, or reverse it. In our two tests, that gap lay 0.3 and 0.4 eV above the measured edge of absorption."], "caution": "The crystal's structure or ground state is in some doubt; see the notes after the results.", "values": {"refractive_index_at_long_wavelengths": 2.0, "electronic_permittivity": 4.0, "refractive_index_at_589_nm": 2.27, "refractive_index_at_589_nm_by_polarisation": {"at 36° from b": 1.7, "at 23° from c": 2.07, "at 32° from a": 2.88}, "birefringence_at_long_wavelengths": 0.661, "birefringence_at_589_nm": 1.185, "abbe_number": null, "onset_of_direct_absorption_at_1_per_μm_eV": 2.57, "onset_above_band_gap_eV": 0.16, "onset_of_direct_absorption_at_10_per_μm_eV": 2.6, "direct_absorption_at_589_nm_per_μm": 0, "efficiency_of_an_ideal_solar_cell_0.5_μm_thick_by_direct_absorption_percent": 9.2}, "structure": {"cell": {"a": 6.653, "b": 7.707, "c": 11.236, "alpha": 80.5, "beta": 83.38, "gamma": 82.79}, "sites": [["C", "2i", 0.011, 0.0366, 0.3724], ["C", "2i", 0.0253, 0.0895, 0.2396], ["C", "2i", 0.0574, 0.2182, -0.0091], ["C", "2i", 0.1303, 0.7676, 0.941], ["C", "2i", 0.1424, 0.0638, 0.5629], ["C", "2i", 0.149, 0.0957, 0.4363], ["C", "2i", 0.1466, 0.8311, 0.8177], ["C", "2i", 0.1347, 0.5531, 0.3446], ["C", "2i", 0.2135, 0.0747, 0.1699], ["C", "2i", 0.2293, 0.1392, 0.0465], ["C", "2i", 0.2132, 0.4967, 0.2355], ["C", "2i", 0.2538, 0.6361, 0.4067], ["C", "2i", 0.2717, 0.1489, 0.6259], ["C", "2i", 0.414, 0.5199, 0.1912], ["C", "2i", 0.4336, 0.2336, 0.5758], ["C", "2i", 0.4526, 0.6683, 0.3602], ["C", "2i", 0.4673, 0.3958, 0.7475], ["H", "2i", -0.02, 0.5329, 0.3814], ["H", "2i", 0.0666, 0.2662, 0.8944], ["H", "2i", 0.121, 0.432, 0.1865], ["H", "2i", 0.1919, 0.6819, 0.4911], ["H", "2i", 0.2267, 0.1475, 0.722], ["H", "2i", 0.2589, 0.1787, 0.3854], ["H", "2i", 0.2641, 0.7073, 0.9851], ["H", "2i", 0.2926, 0.8155, 0.7643], ["H", "2i", 0.3102, 0.3823, 0.7821], ["H", "2i", 0.3472, 0.0121, 0.2135], ["H", "2i", 0.376, 0.1273, -0.0068], ["H", "2i", 0.4907, 0.2275, 0.4817], ["H", "2i", 0.4789, 0.4698, 0.1088]], "relaxed_in": "r²SCAN+rVV10", "starting_structure": "a measured one from the Crystallography Open Database"}, "ground_state": {"method": "r²SCAN+rVV10", "program": "dft", "energy_above_hull_meV_per_atom": 163, "magnetic_order": "none"}, "notes_on_the_results": {"notes": ["Every transition is moved up by 0.56 eV, which makes the least direct gap 2.57 eV, as in HSE06. The band gap in HSE06 is 2.41 eV, and without phonons nothing is absorbed between the two.", "The transition across r²SCAN+rVV10's least direct gap, at Γ, is allowed: its Kane energy 2|p|²/m is 2.65 eV, as a mean over polarisations.", "Some polarisation reaches 1 per μm at 2.57 eV, and at 4.20 eV all of them do, a spread of 1.63 eV. The first polarisation lies at 33° from a and the last at 36° from b, 85° apart. In between, the strongest absorption falls back to 0.00 per μm, at 3.26 eV.", "Up to 10 eV, the mean ε₂, smoothed by 0.1 eV, has 5 peaks, of which the lowest in energy and the most prominent are 6.8 at 2.8 eV, 1.8 at 3.7 eV, 3.8 at 4.6 eV and 4.3 at 6.0 eV.", "The mean index rises by 0.8122 from 656 to 486 nm, for an Abbe number of 1.6, which doesn't count, since the crystal absorbs at or near those wavelengths.", "Sunlight (AM1.5G) offers 7.3 mA/cm² above the band gap of 2.41 eV, of which a film 500 nm thick on a mirror, with no reflection at its front, absorbs 4.8 by direct transitions. With only the radiative loss of a perfect absorber with that gap, a film's efficiency would be 9.2%.", "The remaining notes are on the crystal's structure and ground state.", "Its volume ends 8% smaller than in the measured structure from which it began. The calculation leaves out thermal and zero-point expansion.", "In our tests on crystals of molecules, so narrow a gap in r²SCAN+rVV10 was typically 25 to 40% narrower than HSE06's, which may itself be too narrow."]}, "run_times": {"this_property": ["HSE06 single point with band energies (60 atoms, 18 k-points, bands at 6 k-points): 32 s on 32 vCPUs (Intel Xeon).", "r²SCAN+rVV10 single point with independent-particle optics (60 atoms, 36 k-points, 18-point k-mesh for the optics, 221 bands, k·p interpolation between the k-points): 36 s on 16 vCPUs (Intel Xeon).", "r²SCAN+rVV10 single point with independent-particle optics (60 atoms, 36 k-points, 1 k-point for the optics, 77 empty bands): 40 s on 16 vCPUs (Intel Xeon).", "Together these used 37 vCPU-minutes."]}}